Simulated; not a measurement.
{"material": "CoAl(110) on WB(112) (α-MoB structure)", "family": "metal films on borides", "design": {"metal": "CoAl(110)", "substrate": "WB(112)"}, "interface": "CoAl(110) on WB(112) (α-MoB structure)", "metal_structure": "caesium chloride", "model": "A clean film on a clean face, at 0 K. It is strained to a common cell with at least six of its atoms to a layer, and never to a smaller one or a multiple of that, even where the two lattices match, so it usually meets the face at many different sites. The work of adhesion is the work to part them, or twice the metal's surface energy if that is less. The contact angle follows from it by the Young–Dupré equation.", "method": "r²SCAN+rVV10 with PAW at 450 eV, in the DFT code. The learned potential PET-MAD searched for the face's reconstruction and the film's placing, and DFT relaxed the lowest that it found, with the ceramic's lower half held and the film's outer layers rigid. There is no dipole correction. Each material's crystal and surface energy, and an insulator's band edges, were calculated once beforehand, and aren't among this design's timed runs.", "check_against_measurements": {"summary": "The work of adhesion was compared with published wetting, mostly read at second hand (Samsonov 1973, Passerone 2006 and 2007, and others). Nearly all is of liquid drops, whose works were divided by 0.78, the median ratio of the liquids' measured tensions to the calculated surface energies. On 18 pairs, changes were 1.21 J/m² off, against 1.36 for predicting none. All 18 were calculated to wet fully, though 13 were measured at over 90°, perhaps on oxidised faces. Each value is then twice the metal's surface energy, whatever the substrate. With one disputed pair, Cu on TiB₂, the method is no better than predicting no change. The height is unchecked. Those pairs are all on TiB₂, ZrB₂ and HfB₂, so the other borides are unchecked, as are films of Sb, Bi and compounds.", "properties": {"work of adhesion": {"bar": "missed, with an error in a change of 1.21 J/m² where at most 0.45 was allowed, and 55% of signs right where 80% were needed", "least_change_taken_as_resolved": "1.3 J/m²"}}}, "warnings": ["The film is perfectly ordered, and none of its elements is let gather at a face. Its contact angle is only formal."], "work_of_adhesion_J_per_m2": 3.87, "work_to_part_J_per_m2": 3.87, "work_to_part_before_sides_relax_J_per_m2": 5.18, "work_to_part_by_PET_MAD_J_per_m2": 3.43, "given_back_as_sides_relax_J_per_m2": {"film": 0.85, "ceramic": 0.46}, "contact_angle_degrees": 64, "metal_surface_energy_J_per_m2": 2.67, "ceramic_surface_energy_mean_of_both_faces_J_per_m2": 2.81, "first_layer_above_highest_ceramic_atom_angstrom": 1.35, "first_layer_to_nearest_ceramic_atom": {"Al–B": {"least_angstrom": 2.27, "mean_angstrom": 2.52, "film_atoms": 10, "film_atoms_near_the_least": 8, "near_means_within_angstrom": 0.35}, "Al–W": {"least_angstrom": 2.46, "mean_angstrom": 2.64, "film_atoms": 10, "film_atoms_near_the_least": 10, "near_means_within_angstrom": 0.35}, "Co–B": {"least_angstrom": 1.97, "mean_angstrom": 2.1, "film_atoms": 10, "film_atoms_near_the_least": 10, "near_means_within_angstrom": 0.35}, "Co–W": {"least_angstrom": 2.44, "mean_angstrom": 2.71, "film_atoms": 10, "film_atoms_near_the_least": 7, "near_means_within_angstrom": 0.35}}, "in_the_top_angstrom_of_a_cell_of_the_bare_face": "4 B and 4 W", "area_angstrom2": 115.5, "film_principal_strains": [0.0411, -0.0117], "angle_as_laid_between_film_shortest_in_plane_bond_and_face_shortest_repeat_degrees": 10.2, "k_mesh": [3, 2, 1], "crystals": ["WB is indexed in I41/amd, with a = 3.124 Å, c = 16.869 Å, as DFT relaxed it. It started from the Crystallography Open Database's entry 9008954, which PET-MAD relaxed first.", "CoAl is indexed in Pm-3m, with a = 2.818 Å, as DFT relaxed it. It started from the Materials Project's entry mp-284, which PET-MAD relaxed first."], "structure_relaxed_by_PET_MAD": {"cell_angstrom": [[4.417, 8.719, 0.0], [-8.835, 8.719, 0.0], [0.0, 0.0, 26.085]], "elements": ["B", "B", "B", "B", "B", "B", "W", "W", "W", "W", "W", "W", "W", "W", "W", "W", "W", "W", "B", "B", "B", "B", "B", "B", "B", "B", "B", "B", "B", "B", "W", "W", "W", "W", "W", "W", "W", "W", "W", "W", "W", "W", "B", "B", "B", "B", "B", "B", "B", "B", "B", "B", "B", "B", "W", "W", "W", "W", "W", "W", "W", "W", "W", "W", "W", "W", "B", "B", "B", "B", "B", "B", "B", "B", "B", "B", "B", "B", "W", "W", "W", "W", "W", "W", "W", "W", "W", "W", "W", "W", "B", "B", "B", "B", "B", "B", "Al", "Al", "Al", "Al", "Al", "Al", "Al", "Al", "Al", "Al", "Co", "Co", "Co", "Co", "Co", "Co", "Co", "Co", "Co", "Co", "Al", "Al", "Al", "Al", "Al", "Al", "Al", "Al", "Al", "Al", "Co", "Co", "Co", "Co", "Co", "Co", "Co", "Co", "Co", "Co", "Al", "Al", "Al", "Al", "Al", "Al", "Al", "Al", "Al", "Al", "Co", "Co", "Co", "Co", "Co", "Co", "Co", "Co", "Co", "Co", "Al", "Al", "Al", "Al", "Al", "Al", "Al", "Al", "Al", "Al", "Co", "Co", "Co", "Co", "Co", "Co", "Co", "Co", "Co", "Co"], "positions_angstrom": [[-5.533, 6.413, 5.5], [-5.533, 15.132, 5.5], [-1.116, 6.413, 5.5], [-4.404, 10.772, 5.5], [0.013, 2.053, 5.5], [0.013, 10.772, 5.5], [-2.214, 11.353, 5.838], [-6.631, 11.353, 5.838], [-2.214, 2.634, 5.838], [-3.307, 15.713, 5.838], [1.11, 6.994, 5.838], [-3.307, 6.994, 5.838], [-1.119, 8.739, 6.148], [-5.537, 8.739, 6.148], [3.298, 8.739, 6.148], [-4.402, 13.098, 6.148], [0.016, 4.379, 6.148], [-4.402, 4.379, 6.148], [-2.165, 13.721, 5.744], [2.252, 5.002, 5.744], [-2.165, 5.002, 5.744], [-3.356, 9.361, 5.743], [-7.773, 9.361, 5.743], [1.062, 9.361, 5.743], [-3.326, 14.515, 7.663], [1.091, 5.796, 7.663], [-3.326, 5.796, 7.663], [-2.195, 10.156, 7.663], [-6.613, 10.156, 7.663], [2.222, 10.156, 7.663], [-4.392, 10.815, 7.854], [0.025, 2.096, 7.854], [0.025, 10.815, 7.854], [-5.547, 6.456, 7.854], [-5.547, 15.174, 7.854], [-1.129, 6.456, 7.854], [-7.73, 8.185, 8.246], [1.104, 8.185, 8.246], [-3.313, 8.185, 8.246], [-2.209, 12.545, 8.246], [-6.626, 12.545, 8.246], [-2.209, 3.826, 8.246], [-4.417, 13.21, 8.42], [-0.0, 4.491, 8.42], [-4.417, 4.491, 8.42], [-1.104, 8.85, 8.42], [-5.522, 8.85, 8.42], [3.313, 8.85, 8.42], [-1.118, 13.967, 9.807], [-5.53, 13.957, 9.795], [-1.105, 5.24, 9.79], [-4.392, 9.595, 9.846], [0.013, 0.902, 9.833], [-0.006, 9.597, 9.793], [-2.2, 10.291, 9.93], [-6.604, 10.282, 9.956], [2.228, 10.294, 9.943], [-3.326, 14.638, 9.962], [1.1, 5.923, 9.962], [-3.334, 5.926, 9.956], [-5.537, 7.638, 10.425], [3.302, 7.666, 10.424], [-1.112, 7.638, 10.346], [-4.387, 11.994, 10.399], [0.03, 3.309, 10.437], [0.009, 12.01, 10.38], [-2.205, 12.692, 10.569], [-6.607, 12.682, 10.55], [-2.204, 3.994, 10.551], [-7.736, 8.359, 10.606], [1.102, 8.332, 10.58], [-3.314, 8.317, 10.578], [-3.337, 13.385, 12.059], [1.072, 4.733, 12.328], [-3.338, 4.722, 12.068], [-2.155, 9.087, 13.217], [-6.614, 9.024, 11.967], [2.176, 9.084, 11.964], [-4.342, 9.684, 12.182], [0.007, 1.108, 12.164], [-0.029, 9.767, 12.025], [-1.137, 14.076, 12.112], [-5.536, 14.085, 12.067], [-1.116, 5.416, 12.068], [-3.419, 15.803, 12.428], [1.091, 7.048, 12.476], [-3.267, 7.076, 12.453], [-2.175, 11.399, 12.422], [-6.595, 11.451, 12.436], [-2.227, 2.776, 12.403], [-4.396, 11.988, 12.695], [0.024, 3.407, 12.896], [0.026, 12.111, 12.753], [-5.508, 7.519, 12.962], [3.272, 7.841, 12.792], [-1.106, 7.818, 12.595], [-0.716, 19.614, 14.658], [-2.709, 15.274, 14.775], [-2.015, 22.048, 14.575], [-4.328, 17.642, 14.692], [-7.816, 15.952, 14.937], [-5.567, 20.183, 14.752], [-9.229, 18.505, 14.688], [-6.892, 22.726, 14.51], [-10.278, 21.302, 14.65], [-8.362, 25.746, 14.657], [-3.82, 13.193, 14.174], [-2.065, 17.697, 13.956], [-5.412, 15.489, 14.502], [-3.234, 19.936, 14.669], [-6.713, 17.966, 13.98], [-4.425, 22.45, 14.492], [-7.953, 20.562, 14.667], [-5.787, 24.904, 14.536], [-9.18, 23.495, 14.617], [-7.223, 27.889, 14.656], [-3.379, 11.696, 16.605], [-1.112, 16.014, 16.651], [-4.671, 14.204, 16.54], [-2.485, 18.563, 16.556], [-6.028, 16.831, 16.611], [-3.833, 21.204, 16.616], [-7.352, 19.368, 16.624], [-5.172, 23.735, 16.614], [-8.64, 22.059, 16.598], [-6.502, 26.418, 16.591], [-1.418, 20.763, 16.643], [-3.612, 16.406, 16.654], [-2.666, 23.317, 16.645], [-4.898, 18.985, 16.676], [-8.52, 17.254, 16.679], [-6.254, 21.573, 16.617], [-9.789, 19.884, 16.614], [-7.561, 24.248, 16.586], [-2.229, 13.836, 16.602], [-0.067, 18.218, 16.634], [-0.725, 19.448, 18.593], [-2.933, 15.088, 18.593], [-2.05, 22.063, 18.593], [-4.259, 17.704, 18.593], [-7.793, 15.96, 18.593], [-5.584, 20.319, 18.593], [-9.118, 18.576, 18.593], [-6.909, 22.935, 18.593], [-10.443, 21.191, 18.593], [-8.234, 25.551, 18.593], [-4.038, 12.908, 18.593], [-1.829, 17.268, 18.593], [-5.363, 15.524, 18.593], [-3.154, 19.883, 18.593], [-6.688, 18.14, 18.593], [-4.48, 22.499, 18.593], [-8.013, 20.755, 18.593], [-5.805, 25.115, 18.593], [-9.339, 23.371, 18.593], [-7.13, 27.73, 18.593], [-3.375, 11.6, 20.586], [-1.166, 15.96, 20.586], [-4.7, 14.216, 20.586], [-2.492, 18.576, 20.586], [-6.026, 16.832, 20.586], [-3.817, 21.191, 20.586], [-7.351, 19.448, 20.586], [-5.142, 23.807, 20.586], [-8.676, 22.063, 20.586], [-6.467, 26.422, 20.586], [-1.387, 20.755, 20.586], [-3.596, 16.396, 20.586], [-2.712, 23.371, 20.586], [-4.921, 19.012, 20.586], [-8.455, 17.268, 20.586], [-6.246, 21.627, 20.586], [-9.78, 19.883, 20.586], [-7.572, 24.243, 20.586], [-2.271, 13.78, 20.586], [-0.062, 18.14, 20.586]]}, "structure_relaxed_by_DFT": {"cell_angstrom": [[4.417, 8.719, 0.0], [-8.835, 8.719, 0.0], [0.0, 0.0, 26.085]], "elements": ["B", "B", "B", "B", "B", "B", "W", "W", "W", "W", "W", "W", "W", "W", "W", "W", "W", "W", "B", "B", "B", "B", "B", "B", "B", "B", "B", "B", "B", "B", "W", "W", "W", "W", "W", "W", "W", "W", "W", "W", "W", "W", "B", "B", "B", "B", "B", "B", "B", "B", "B", "B", "B", "B", "W", "W", "W", "W", "W", "W", "W", "W", "W", "W", "W", "W", "B", "B", "B", "B", "B", "B", "B", "B", "B", "B", "B", "B", "W", "W", "W", "W", "W", "W", "W", "W", "W", "W", "W", "W", "B", "B", "B", "B", "B", "B", "Al", "Al", "Al", "Al", "Al", "Al", "Al", "Al", "Al", "Al", "Co", "Co", "Co", "Co", "Co", "Co", "Co", "Co", "Co", "Co", "Al", "Al", "Al", "Al", "Al", "Al", "Al", "Al", "Al", "Al", "Co", "Co", "Co", "Co", "Co", "Co", "Co", "Co", "Co", "Co", "Al", "Al", "Al", "Al", "Al", "Al", "Al", "Al", "Al", "Al", "Co", "Co", "Co", "Co", "Co", "Co", "Co", "Co", "Co", "Co", "Al", "Al", "Al", "Al", "Al", "Al", "Al", "Al", "Al", "Al", "Co", "Co", "Co", "Co", "Co", "Co", "Co", "Co", "Co", "Co"], "positions_angstrom": [[-5.533, 6.413, 5.5], [-5.533, 15.132, 5.5], [-1.116, 6.413, 5.5], [-4.404, 10.772, 5.5], [0.013, 2.053, 5.5], [0.013, 10.772, 5.5], [-2.214, 11.353, 5.838], [-6.631, 11.353, 5.838], [-2.214, 2.634, 5.838], [-3.307, 15.713, 5.838], [1.11, 6.994, 5.838], [-3.307, 6.994, 5.838], [-1.119, 8.739, 6.148], [-5.537, 8.739, 6.148], [3.298, 8.739, 6.148], [-4.402, 13.098, 6.148], [0.016, 4.379, 6.148], [-4.402, 4.379, 6.148], [-2.165, 13.721, 5.744], [2.252, 5.002, 5.744], [-2.165, 5.002, 5.744], [-3.356, 9.361, 5.743], [-7.773, 9.361, 5.743], [1.062, 9.361, 5.743], [-3.326, 14.515, 7.663], [1.091, 5.796, 7.663], [-3.326, 5.796, 7.663], [-2.195, 10.156, 7.663], [-6.613, 10.156, 7.663], [2.222, 10.156, 7.663], [-4.392, 10.815, 7.854], [0.025, 2.096, 7.854], [0.025, 10.815, 7.854], [-5.547, 6.456, 7.854], [-5.547, 15.174, 7.854], [-1.129, 6.456, 7.854], [-7.73, 8.185, 8.246], [1.104, 8.185, 8.246], [-3.313, 8.185, 8.246], [-2.209, 12.545, 8.246], [-6.626, 12.545, 8.246], [-2.209, 3.826, 8.246], [-4.417, 13.21, 8.42], [0.0, 4.491, 8.42], [-4.417, 4.491, 8.42], [-1.104, 8.85, 8.42], [-5.522, 8.85, 8.42], [3.313, 8.85, 8.42], [-1.116, 13.959, 9.794], [-5.517, 13.952, 9.792], [-1.094, 5.241, 9.791], [-4.394, 9.591, 9.833], [0.01, 0.895, 9.819], [-0.012, 9.592, 9.785], [-2.206, 10.28, 9.934], [-6.604, 10.286, 9.944], [2.221, 10.286, 9.933], [-3.314, 14.628, 9.948], [1.119, 5.921, 9.942], [-3.327, 5.926, 9.944], [-5.526, 7.633, 10.436], [3.313, 7.65, 10.42], [-1.109, 7.625, 10.345], [-4.394, 11.983, 10.396], [0.025, 3.303, 10.445], [-0.0, 11.998, 10.385], [-2.212, 12.679, 10.555], [-6.614, 12.681, 10.526], [-2.204, 3.988, 10.535], [-7.729, 8.354, 10.586], [1.12, 8.316, 10.555], [-3.308, 8.303, 10.555], [-3.322, 13.393, 12.125], [1.069, 4.75, 12.414], [-3.324, 4.709, 12.071], [-2.153, 9.091, 13.19], [-6.616, 9.03, 11.962], [2.175, 9.068, 11.974], [-4.36, 9.679, 12.146], [-0.007, 1.083, 12.128], [-0.027, 9.747, 11.998], [-1.114, 14.062, 12.083], [-5.531, 14.064, 12.055], [-1.111, 5.409, 12.063], [-3.412, 15.811, 12.398], [1.078, 7.054, 12.457], [-3.266, 7.067, 12.424], [-2.175, 11.387, 12.426], [-6.61, 11.455, 12.428], [-2.22, 2.76, 12.394], [-4.419, 12.017, 12.715], [0.006, 3.39, 12.897], [0.031, 12.101, 12.754], [-5.507, 7.5, 12.992], [3.277, 7.824, 12.791], [-1.111, 7.788, 12.57], [-0.724, 19.59, 14.64], [-2.727, 15.234, 14.731], [-2.025, 22.062, 14.567], [-4.323, 17.634, 14.66], [-7.792, 15.922, 14.917], [-5.578, 20.176, 14.736], [-9.244, 18.479, 14.654], [-6.907, 22.719, 14.508], [-10.267, 21.33, 14.639], [-8.327, 25.758, 14.622], [-3.876, 13.09, 14.318], [-2.074, 17.702, 13.939], [-5.387, 15.477, 14.486], [-3.22, 19.942, 14.627], [-6.709, 17.951, 14.003], [-4.422, 22.412, 14.472], [-7.958, 20.532, 14.632], [-5.732, 24.82, 14.487], [-9.191, 23.52, 14.58], [-7.223, 27.94, 14.614], [-3.373, 11.7, 16.572], [-1.105, 16.019, 16.603], [-4.656, 14.209, 16.528], [-2.476, 18.558, 16.518], [-6.016, 16.826, 16.579], [-3.826, 21.195, 16.589], [-7.352, 19.359, 16.594], [-5.159, 23.723, 16.586], [-8.628, 22.053, 16.56], [-6.498, 26.41, 16.544], [-1.403, 20.772, 16.602], [-3.604, 16.404, 16.616], [-2.651, 23.311, 16.624], [-4.896, 18.98, 16.637], [-8.514, 17.244, 16.634], [-6.251, 21.562, 16.588], [-9.789, 19.876, 16.574], [-7.55, 24.24, 16.539], [-2.213, 13.842, 16.572], [-0.054, 18.22, 16.601], [-0.714, 19.445, 18.556], [-2.923, 15.085, 18.556], [-2.039, 22.06, 18.556], [-4.248, 17.701, 18.556], [-7.782, 15.957, 18.556], [-5.573, 20.317, 18.556], [-9.107, 18.573, 18.556], [-6.899, 22.932, 18.556], [-10.432, 21.188, 18.556], [-8.224, 25.548, 18.556], [-4.027, 12.906, 18.556], [-1.818, 17.265, 18.556], [-5.352, 15.521, 18.556], [-3.144, 19.881, 18.556], [-6.678, 18.137, 18.556], [-4.469, 22.496, 18.556], [-8.003, 20.753, 18.556], [-5.794, 25.112, 18.556], [-9.328, 23.368, 18.556], [-7.119, 27.728, 18.556], [-3.365, 11.598, 20.549], [-1.156, 15.957, 20.549], [-4.69, 14.214, 20.549], [-2.481, 18.573, 20.549], [-6.015, 16.829, 20.549], [-3.806, 21.188, 20.549], [-7.34, 19.445, 20.549], [-5.132, 23.804, 20.549], [-8.666, 22.06, 20.549], [-6.457, 26.42, 20.549], [-1.377, 20.753, 20.549], [-3.586, 16.393, 20.549], [-2.702, 23.368, 20.549], [-4.911, 19.009, 20.549], [-8.445, 17.265, 20.549], [-6.236, 21.624, 20.549], [-9.77, 19.881, 20.549], [-7.561, 24.24, 20.549], [-2.26, 13.778, 20.549], [-0.052, 18.137, 20.549]]}, "notes_on_the_results": {"warnings": ["The ceramic's top, from which the height is taken, is at its highest B, and 0.49 Å above the bare face's. Of the atoms in its outer 1 Å, 3 of 12 B have risen by 0.20 to 0.72 Å and 5 of 12 B have sunk by 0.13 to 0.50 Å. The rest have kept their heights within 0.1 Å."]}, "run_times": ["search of a film's placings with PET-MAD (176 atoms): 191 s on 16 vCPUs (AMD EPYC).", "r²SCAN+rVV10 relaxation of a slab, 5 runs (80 to 176 atoms): 43 to 1,064 s each on 16 vCPUs (AMD EPYC, Intel Xeon)."]}